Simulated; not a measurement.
{"formula": "CuInS2", "space_group": "P3m1", "property": "orbital make-up of the electronic states", "method": {"name": "r²SCAN, with Löwdin's projections of the states", "program": "our DFT code", "known_error": "In our tests on 61 crystals, our DFT code and VASP agreed within 0.05 eV on a centre and 1 point on a share nine times in ten, but another choice of orbitals often changes a share by 10 to 60% of itself, and typically moves a centre by 0.1 eV, or by 0.3 for an early metal's d and 0.7 for a metal's p."}, "notes": ["Our DFT code projects the states on free atoms' orbitals, made orthogonal by Löwdin's method, and our own script averages over energy, so counts and shares are approximate.", "A shell's centre is the mean energy of the middle 80% of its filled states, over all its element's atoms, and its marks are the means around their 10% and 90% points. Its count includes its share of the bonds, so a formally empty shell has one too.", "Energies are from the Fermi level, and states are counted down to −12 eV, or −17 for In 5s, In 5p and S 3p. A shell may have gaps between its marks, so its centre is a mean and needn't be a level. Weight in a distant band can pull a mark far out, and the centre too.", "Densities of states are of both spins, and are converged to about 5%, except beside narrow peaks and in dips. Those at the Fermi level are averaged over about 0.1 eV, so beside a steep edge they take in its tail.", "The rest of the states lies in shells that aren't named, such as most elements' outer s, or in no orbital, as between the atoms. Most metals' empty p shells aren't projected on, so their neighbours' counts and shares take in part of that weight.", "These states are calculated without spin–orbit coupling, which would split In 5p.", "The remaining notes are on the crystal's structure and ground state.", "r²SCAN puts Cu's and Ag's filled d levels too high, so such a compound's gap is typically 0.6 to 1.1 eV too narrow, and can close."], "structure": {"cell": {"a": 3.905, "c": 6.449}, "sites": [["Cu", "1a", 0, 0, 0], ["In", "1b", "1/3", "2/3", 0.4507], ["S", "1a", 0, 0, 0.6334], ["S", "1b", "1/3", "2/3", 0.0779]], "relaxed_in": "r²SCAN", "starting_structure": "a calculated one from the Materials Project"}, "values": {"filled_shells": {"Cu 3d": {"electrons_per_atom": 9.7, "centre_eV": -2.18, "lower_mark_eV": -4.3, "upper_mark_eV": -1.2}, "In 5s": {"electrons_per_atom": 1.0, "centre_eV": -7.83, "lower_mark_eV": -14.6, "upper_mark_eV": -3.4}, "In 5p": {"electrons_per_atom": 1.5, "centre_eV": null, "lower_mark_eV": null, "upper_mark_eV": -2.9}, "S 3p": {"electrons_per_atom": 4.7, "centre_eV": -4.73, "lower_mark_eV": -7.0, "upper_mark_eV": -2.0}}, "states_at_the_fermi_level_per_eV_per_atom": 0.1, "mean_states_per_eV_per_atom_in_ranges_from_the_fermi_level": {"−1.5 to 0 eV": 0.51, "−0.3 to 0 eV": 0.16, "0 to 0.3 eV": 0.045, "0 to 1.5 eV": 0.29}, "shares_at_the_fermi_level_percent": {"S 3p": 44, "Cu 3d": 43, "In 5s": 6, "In 5p": 2, "the rest": 4}, "states_at_the_fermi_level_per_eV_per_atom_of_its_element": {"Cu 3d": 0.17, "In 5s": 0.026, "In 5p": 0.009, "S 3p": 0.089}}, "ground_state": {"method": "r²SCAN", "program": "our DFT code", "energy_above_hull_meV_per_atom": 84, "magnetic_order": "none"}, "notes_on_the_results": {"notes": ["Part of In 5p lies far down, among the s bands, which pull its lower mark down to −14.7 eV, and can pull its centre too, which comes out at −7.46 eV, so neither is given as a value.", "Within 1.5 eV of the Fermi level the density of states, per eV and atom and averaged over about 0.1 eV, is highest (1.67) at the lower end of that range. Within 1.5 eV of the Fermi level it is lowest (0.040) at +0.20 eV.", "The remaining notes are on the crystal's structure and ground state.", "The crystal lies 84 meV per atom above another structure of this formula, a measured one (COD 9009929) in space group I-42d."]}, "run_times": {"this_property": ["Our DFT code, r²SCAN single point with density of states (4 atoms, 726 k-points, 3,610-point k-mesh for the density of states): 34 s on 4 vCPUs (AMD EPYC)."]}}